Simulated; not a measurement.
{"title": "A matched pair for the selective deposition of Mo: Mo(MeCp)(CO)₂(NO), with no inhibitor, on Mo(110) and on SiOCH", "precursor": "Mo(MeCp)(CO)₂(NO) [dicarbonyl(methylcyclopentadienyl)(nitrosyl)molybdenum]", "co-reactant": "H₂ [hydrogen]", "series": ["Selective deposition: each precursor, with no inhibitor, on two surfaces. The first is bare Mo(110), and the second is methylated amorphous SiO₂ (a model of SiOCH), with 2.8 Si–CH₃ and 1.4 OH per nm²", "Selective deposition: Mo(MeCp)(CO)₂(NO) [dicarbonyl(methylcyclopentadienyl)(nitrosyl)molybdenum], with no inhibitor, on two surfaces. The first is bare Mo(110), and the second is each member in turn"], "method": "Plane-wave PAW DFT, on periodic slabs. Learned potentials quenched any glass and proposed the poses and paths, and r²SCAN+rVV10 refined the lowest, so it gives the structures, bond lengths and charges. The other functionals' energies are single points on those structures, with hybrids only where the slab has a gap. A lower pose or path may exist, and only a few sorts of first reaction were searched.", "known_errors": "Such calculations failed our test of whether they predict a measured selectivity. A kinetic rule, which we fixed beforehand, turned their energies into a call of growth on one surface, on the other, or with no selectivity. It was right for 22 of 50 published cases (44%), where always saying “no selectivity” is right for 25. Of the 25 selective cases it got 6 and had 3 backwards, and it called 9 of the other 25 selective. Where all the functionals agreed it was right for 19 of 38. On 24 further cases it got 11, as does that same guess. This tests the slabs, the energies and that rule together, and says nothing of any one energy's accuracy. The simpler comparisons of rates that are given here weren't tested themselves, and neither they nor the methods' agreement should be read as a forecast of whether or where a film grows. Each surface is one small, ideal patch, which is taken to stay as it is. A rate is that of the most reactive site that was found, however scarce, so a face with few such sites can seem as reactive as one with many. Steps, grain boundaries, dirt, later reactions, the precursor's decomposition in the gas and the growth of nuclei are left out, so a ratio of first steps' rates isn't a film's selectivity. This method's transition states missed our check against measurements: r²SCAN+rVV10 put 18 of 19, mostly of small molecules on silicon and metals, lower against the gas than experiments do, and was off by 0.38 eV on average (76% of their mean size, or 3.7 decades in a rate at 250 °C), and rev-vdW-DF2 by 0.30 eV (59%). A second check judged r²SCAN+rVV10's mean errors by pass marks that we fixed beforehand. Its measurements are mostly of small molecules, and its desorptions mostly of weakly bound ones, near 200 K. The 55 free-energy barriers to desorption from metals were 22% off, mostly too high, which passes, but is no better than guessing one value for all (rev-vdW-DF2 was 30% off, mostly too low, and misses). Without Au and Ag r²SCAN+rVV10's error is 32%, which would miss. The 31 on bare oxides and graphite were 18% off, which passes (rev-vdW-DF2 was 29% off, and misses). The 20 prefactors of desorption were 1.5 decades off, mostly too high, which only just passes, but is no better than guessing one value for all. The 16 free-energy barriers to a first reaction on metals were 26% off, mostly too low, which misses (rev-vdW-DF2 was 26% off, mostly too low, and misses). The 14 free-energy barriers to a layer's decomposition on metals were 51% off, mostly too high, which misses, and is no better than guessing one value for all (rev-vdW-DF2 was 50% off, and misses). The worst was four times too high, in a perfect layer that left its fragments no free site, and 3 more layers gave no value. The 10 chances that a precursor reacts at a collision were 4.2 decades off, too high in 8, which misses, and is no better than guessing one value for all (rev-vdW-DF2 was 4.0 decades off, too high in 8, and misses). About half of those references are our estimates from the dose that saturates a face, whereas the calculation is for its best site. The 12 chances that H₂ or CH₄ reacts at a collision with a metal were 1.6 decades off, too high in 12, which passes (rev-vdW-DF2 was 1.0 decades off, too high in 10, and passes). The 43 full layers' densities were 27% off, which misses. On metals the outcome was right for 42 of 43 molecules that react on heating, and 18 of 27 that leave whole, which misses. Another 5 of its slowest cases hadn't ended. No rate was checked for a precursor of Mo, Ru or Hf, on a native oxide, or for any precursor on a layer. The SiOCH slab may not be in its lowest form. ", "definitions": "Energies are electronic ones, in eV, with no zero-point term. A binding energy, a top and a reaction energy count from the surface and the molecule apart, and are negative where they lie lower. A reaction's top is its highest saddle, or what stands in for one, and its products may lie higher still. Its barrier is that top above the whole molecule's bound state, as it's given. No barrier was searched between that state and the gas or a path's start, so the desorption barrier is taken as the binding's size. A reaction's values are those of the site where its path was followed, and its product may lie lower at another. A table of the fastest reaction's rates takes each method's own fastest at each temperature. A star marks what is bound to the surface, and ·H a molecule or ligand that has taken up a hydrogen.", "rates": {"about": "Rates are by transition-state theory, from each named method's energies on r²SCAN+rVV10's structures, with a value for each temperature. The spread is the range of the methods' logarithms. rev-vdW-DF2 and optB88-vdW are close kin, so their agreement shows little. Gases are ideal, with their translation, rigid rotation, symmetry number and spin. Calculated vibrations are r²SCAN+rVV10's harmonic ones, of the whole molecule and of the surface's light atoms that it engages. A small imaginary one counts as real, and any under 50 cm⁻¹ is raised to that. Estimated vibrations come from a rule of ours, which turns a gas's rigid motions into soft vibrations and is fitted to calculated ones, so their prefactors are only typical ones. On 919 calculated states, most of them outside that fit, it misses the free energy's thermal part by 12% on average (about 13-fold in a rate at 280 °C), and by far more with bulky ligands, so it's shifted to match a like calculated state where there is one. Where H₂ meets a precursor's fragment, the estimate for a top or an added product is instead the median of the like calculated ones, which misses those by 7% on average. Every site is taken to cover 0.2 nm², to match the calculated one, to ignore its neighbours and to trap each molecule that strikes it while it's empty. Desorption follows from that by detailed balance. “At once” marks a constant over kT/h, about 10¹³ s⁻¹, where this theory fails and no spread is given. A reaction's rate is how fast an unreacted site is converted for good, if that were its only reaction. A product can fall back until its by-product leaves, or until a further step uses it up, which is assumed to take a second. Only the time that a site spends unreacted is counted, so a rate can exceed that step's. An H atom that splits off an arriving molecule on a metal is assumed not to return. The rate includes the wait for a molecule, so it can't exceed the collisions, and methods that all reach that limit may still differ on the barrier. Tunnelling, other conformers and a weakly bound molecule's free gliding are left out, so the spread isn't the whole error. These are single steps on an ideal face, and not rates of growth.", "celsius": [150, 250, 350], "pressures_Pa": {"precursor": 10, "co-reactant": 100}}, "surfaces": {"Mo(110)": {"is": "bare Mo(110)", "work_function_eV": {"r²SCAN+rVV10": 4.74}}, "SiOCH": {"is": "methylated amorphous SiO₂ (a model of SiOCH), with 2.8 Si–CH₃ and 1.4 OH per nm²", "note": "This is one patch of 1.5 nm² of one glass, whose sites differ from each other and from other patches'. It has strained small rings, and hollows about 5 Å deep. Its methyls are all on top, where a real low-k film also has them inside, and often pores.", "slab's_band_edges_from_the_vacuum_eV": {"r²SCAN+rVV10": {"highest_filled": -7.73, "lowest_empty": -1.43}, "HSE06-D3(BJ)": {"highest_filled": -8.57, "lowest_empty": -1.24}}}}, "precursor_on_the_clean_surfaces": {"Mo(110)": {"cell": "1.12 nm², 64 atoms before the gas, 3×3 k-points and 540 eV", "doubts": ["Some of these results are doubtful; see the notes after them."], "whole_molecule": {"held_by": "3 bonds between its N and the face's Mo, 3 bonds between its Mo and the face's Mo, 6 bonds between its C and the face's Mo and 5 bonds between its O and the face's Mo", "shortest_distances_Å": {"its N to the face's Mo": 2.09, "its Mo to the face's Mo": 2.8, "its C to the face's Mo": 2.18}, "its_most_stretched_bond": "N–O, by 24%", "bader_charge_of_the_bound_molecule_e": -2.99, "binding_energy_eV": {"r²SCAN+rVV10": -6.82, "rev-vdW-DF2": -6.15, "optB88-vdW": -5.97, "spread": "0.85 eV (12%)"}, "vibrations": "calculated", "desorption": {"log10_prefactor_per_second_at_250_C": 21.5, "log10_rate_constant_per_second": {"r²SCAN+rVV10": [-60.1, -44.5, -33.9], "rev-vdW-DF2": [-52.1, -38.0, -28.5], "optB88-vdW": [-50.0, -36.3, -27.0], "spread": [10.1, 8.2, 6.9]}}}, "fastest_reaction_by_r²SCAN+rVV10_at_250_C": {"equation": "Mo(MeCp)(CO)₂(NO) → O* + C₈H₇MoNO₂*", "doubts": ["Some of these results are doubtful; see the notes after them."], "sort": "scission of its N–O bond", "lengths_at_its_top_Å": {"N–O, parting": 1.6}, "bader_charge_of_the_gas's_atoms_at_its_end_e": -3.93, "barrier_eV": {"r²SCAN+rVV10": 0.05, "rev-vdW-DF2": 0.0, "optB88-vdW": -0.01, "spread": "0.06 eV"}, "reaction_energy_eV": {"r²SCAN+rVV10": -10.72, "rev-vdW-DF2": -9.84, "optB88-vdW": -9.71, "spread": "1.01 eV (9%)"}, "vibrations": "calculated", "log10_prefactor_per_second_at_250_C": 13.2, "notes_on_the_results": {"doubts": ["Its reaction energy is that of a lower form of the product, to which no way was calculated."]}}, "log10_rate_of_the_fastest_reaction_per_site_per_second": {"r²SCAN+rVV10": [4.2, 4.2, 4.1], "rev-vdW-DF2": [4.2, 4.2, 4.1], "optB88-vdW": [4.2, 4.2, 4.1], "spread": [0.0, 0.0, 0.0]}, "other_reactions": [{"equation": "Mo(MeCp)(CO)₂(NO) → Mo(MeCp)(CO)₂* + NO*", "doubts": ["Some of these results are doubtful; see the notes after them."], "r²SCAN+rVV10": {"reaction_energy_eV": -6.86}, "notes_on_the_results": {"doubts": ["Its reaction energy is that of a lower form of the product, to which no way was calculated."]}}], "notes_on_the_results": {"doubts": ["The bound molecule has a bond far longer than in the gas (N–O, by 24%), so it's only loosely called whole."]}}, "SiOCH": {"cell": "1.45 nm², 109 atoms before the gas, 1×1 k-points and 540 eV", "doubts": ["Some of these results are doubtful; see the notes after them."], "whole_molecule": {"held_by": "1 hydrogen bond between its O and the face's H and 1 hydrogen bond between its N and the face's H", "shortest_distances_Å": {"its O to the face's H": 1.95, "its N to the face's H": 2.36}, "bader_charge_of_the_bound_molecule_e": 0.01, "binding_energy_eV": {"r²SCAN+rVV10": -0.83, "rev-vdW-DF2": -0.73, "optB88-vdW": -1.03, "HSE06-D3(BJ)": -0.92, "ωB97M-V": -0.93, "spread": "0.30 eV (36%)"}, "vibrations": "calculated", "desorption": {"log10_prefactor_per_second_at_250_C": 18.6, "log10_rate_constant_per_second": {"r²SCAN+rVV10": [10.0, 11.7, 12.7], "rev-vdW-DF2": [11.2, 12.6, "at once"], "optB88-vdW": [7.5, 9.6, 11.1], "HSE06-D3(BJ)": [8.9, 10.7, 12.0], "ωB97M-V": [8.7, 10.6, 11.9], "spread": [3.7, 3.0, null]}}}, "fastest_reaction_by_r²SCAN+rVV10_at_250_C": {"equation": "O–H* + Mo(MeCp)(CO)₂(NO) → O–Mo(CO)₂(NO)* + MeCpH", "sort": "exchange of its MeCp with the face's O–H", "lengths_at_its_top_Å": {"O–H, parting": 1.24, "H–C, forming": 1.36, "Mo–O, forming": 2.17}, "barrier_eV": {"r²SCAN+rVV10": 1.32, "rev-vdW-DF2": 1.33, "optB88-vdW": 1.35, "HSE06-D3(BJ)": 1.43, "ωB97M-V": 1.68, "spread": "0.36 eV (27%)"}, "reaction_energy_with_the_by_product_in_the_gas_eV": {"r²SCAN+rVV10": 1.12, "rev-vdW-DF2": 1.06, "optB88-vdW": 0.89, "HSE06-D3(BJ)": 1.05, "ωB97M-V": 1.25, "spread": "0.36 eV (32%)"}, "the_same_with_the_product_settled_to_a_lower_form_which_the_rates_do_not_use_eV": {"r²SCAN+rVV10": 0.97, "rev-vdW-DF2": 0.95, "optB88-vdW": 0.7, "HSE06-D3(BJ)": 0.84, "ωB97M-V": 1.07, "spread": "0.37 eV (38%)"}, "desorption_barrier_of_the_by_product_eV": {"r²SCAN+rVV10": 1.18, "rev-vdW-DF2": 1.0, "optB88-vdW": 1.18, "HSE06-D3(BJ)": 1.1, "ωB97M-V": 1.22, "spread": "0.22 eV (19%)"}, "vibrations": "calculated", "log10_prefactor_per_second_at_250_C": 12.5}, "log10_rate_of_the_fastest_reaction_per_site_per_second": {"r²SCAN+rVV10": [-9.3, -7.0, -5.9], "rev-vdW-DF2": [-9.0, -7.6, -6.7], "optB88-vdW": [-6.6, -5.0, -4.3], "HSE06-D3(BJ)": [-8.5, -6.7, -5.9], "ωB97M-V": [-11.0, -9.0, -7.8], "spread": [4.4, 4.0, 3.5]}, "other_reactions": [{"equation": "Mo(MeCp)(CO)₂(NO) → Mo(MeCp)(CO)(NO)* + CO", "doubts": ["Some of these results are doubtful; see the notes after them."], "r²SCAN+rVV10": {"reaction_energy_with_the_by_product_in_the_gas_eV": 1.21}, "notes_on_the_results": {"doubts": ["Its top is a constrained structure, and no saddle."]}}], "notes_on_the_results": {"doubts": ["D3's coefficients for Mo switch near these structures, by a step of about 0.08 eV for each such atom, so HSE06-D3(BJ)'s values are less sure."]}}}, "co_reactant_on_the_clean_surface": {"Mo(110)": {"cell": "1.12 nm², 64 atoms before the gas, 3×3 k-points and 510 eV", "whole_molecule": {"held_by": "2 bonds between its H and the face's Mo", "shortest_distances_Å": {"its H to the face's Mo": 1.88}, "its_most_stretched_bond": "H–H, by 17%", "bader_charge_of_the_bound_molecule_e": -0.17, "binding_energy_eV": {"r²SCAN+rVV10": -0.5, "rev-vdW-DF2": -0.4, "optB88-vdW": -0.35, "spread": "0.15 eV (30%)"}, "vibrations": "calculated", "desorption": {"log10_prefactor_per_second_at_250_C": 14.5, "log10_rate_constant_per_second": {"r²SCAN+rVV10": [9.2, 10.2, 10.9], "rev-vdW-DF2": [10.3, 11.1, 11.7], "optB88-vdW": [10.9, 11.6, 12.1], "spread": [1.7, 1.4, 1.2]}}}, "fastest_reaction_by_r²SCAN+rVV10_at_250_C": {"equation": "H₂ → H* + H*", "sort": "scission of its H–H bond", "lengths_at_its_top_Å": {"H–H, parting": 1.06}, "bader_charge_of_the_gas's_atoms_at_its_end_e": -0.98, "barrier_eV": {"r²SCAN+rVV10": 0.05, "rev-vdW-DF2": 0.07, "optB88-vdW": 0.08, "spread": "0.03 eV"}, "top_eV": {"r²SCAN+rVV10": -0.45, "rev-vdW-DF2": -0.34, "optB88-vdW": -0.27, "spread": "0.18 eV (40%)"}, "reaction_energy_eV": {"r²SCAN+rVV10": -1.62, "rev-vdW-DF2": -1.41, "optB88-vdW": -1.33, "spread": "0.29 eV (18%)"}, "vibrations": "calculated"}, "log10_rate_of_the_fastest_reaction_per_site_per_second": {"r²SCAN+rVV10": [6.3, 6.2, 6.2], "rev-vdW-DF2": [6.3, 6.2, 6.1], "optB88-vdW": [6.2, 6.2, 6.1], "spread": [0.1, 0.0, 0.1]}}}, "co_reactant_on_what_the_precursor_leaves_at_250_C": {"SiOCH": {"the_fragment": "It's the product of O–H* + Mo(MeCp)(CO)₂(NO) → O–Mo(CO)₂(NO)* + MeCpH. The fragment is taken as given. By r²SCAN+rVV10 at 250 °C and 10 Pa it forms at 10^-7.0 s⁻¹ for each site. An atom that is called the face's may be the fragment's.", "cell": "1.45 nm², 115 atoms before the gas, 1×1 k-points and 540 eV", "whole_molecule": {"held_by": "no bond or hydrogen bond, going by distances", "shortest_distances_Å": {"its H to the face's Mo": 2.25}, "bader_charge_of_the_bound_molecule_e": 0.02, "binding_energy_eV": {"r²SCAN+rVV10": -0.05, "rev-vdW-DF2": -0.01, "optB88-vdW": 0.0, "HSE06-D3(BJ)": -0.04, "ωB97M-V": -0.06, "spread": "0.06 eV"}, "vibrations": "calculated", "desorption": {"log10_rate_constant_per_second": {"r²SCAN+rVV10": ["at once", "at once", "at once"], "rev-vdW-DF2": ["at once", "at once", "at once"], "optB88-vdW": ["at once", "at once", "at once"], "HSE06-D3(BJ)": ["at once", "at once", "at once"], "ωB97M-V": ["at once", "at once", "at once"]}}}, "fastest_reaction_by_r²SCAN+rVV10_at_250_C": {"equation": "Mo(CO)₂(NO)* + H₂ → Mo(CO)(NO)(H₂)* + CO", "sort": "displacement of the fragment's CO", "lengths_at_its_top_Å": {"Mo–C, parting": 2.94, "Mo–H, forming": 1.95}, "barrier_eV": {"r²SCAN+rVV10": 1.93, "rev-vdW-DF2": 1.91, "optB88-vdW": 1.86, "HSE06-D3(BJ)": 1.84, "ωB97M-V": 1.55, "spread": "0.38 eV (20%)"}, "top_eV": {"r²SCAN+rVV10": 1.88, "rev-vdW-DF2": 1.89, "optB88-vdW": 1.86, "HSE06-D3(BJ)": 1.8, "ωB97M-V": 1.49, "spread": "0.40 eV (21%)"}, "reaction_energy_with_the_by_product_in_the_gas_eV": {"r²SCAN+rVV10": 1.36, "rev-vdW-DF2": 1.38, "optB88-vdW": 1.42, "HSE06-D3(BJ)": 1.22, "ωB97M-V": 0.94, "spread": "0.48 eV (35%)"}, "desorption_barrier_of_the_by_product_eV": {"r²SCAN+rVV10": 0.1, "rev-vdW-DF2": 0.08, "optB88-vdW": 0.12, "HSE06-D3(BJ)": 0.11, "ωB97M-V": 0.09, "spread": "0.04 eV (40%)"}, "vibrations": "calculated", "log10_prefactor_per_second_at_250_C": 13.0, "notes_on_the_results": {"doubts": ["A path with a saddle 1.91 eV lower was passed over, for its poorer product or its other stages."]}}, "log10_rate_of_the_fastest_reaction_per_site_per_second": {"r²SCAN+rVV10": [-18.4, -14.0, -11.0], "rev-vdW-DF2": [-18.6, -14.2, -11.1], "optB88-vdW": [-18.2, -13.8, -10.9], "HSE06-D3(BJ)": [-17.4, -13.2, -10.4], "ωB97M-V": [-13.8, -10.3, -7.9], "spread": [4.8, 3.9, 3.2]}, "other_reactions": [{"equation": "Mo(CO)₂(NO)* + H₂ → MoH(CO)₂(NO)* + H*, with that H on an atom that held the fragment", "r²SCAN+rVV10": {"top_eV": 0.84, "reaction_energy_eV": 0.67}, "notes_on_the_results": {"doubts": ["At 250 °C its product mostly falls back."]}}]}}, "comparison": {"about": "These are calculated steps on ideal slabs, and no forecast of whether or where a film grows, even where the methods agree. A rule that we built on such steps called 22 of 50 published cases of selective deposition rightly (44%), where always saying “no selectivity” gets 25. What follows comes from the same states as the rates above. The precursor's uptake is how often an empty site gains it for at least a second. Where the bound molecule stays that long, every collision is assumed to count, less any that a calculated saddle before that state turns back. Otherwise it's the collisions times the chance of its likeliest reaction that leaves its central atom there. It has a range where a product can fall back or carry that atom off, or where the whole molecule, if it ignored its neighbours, would fill most sites but leaves within a second, as the further step that uses that state up takes a second or no time. Where r²SCAN+rVV10 has a by-product leave within that second, its calculated exit is the further step, and gives no range.", "log10_of_the_precursor's_uptake_on_Mo(110)_over_that_on_SiOCH": {"r²SCAN+rVV10": [13.5, 11.2, 10.0], "rev-vdW-DF2": [13.2, 11.8, 10.8], "optB88-vdW": [10.8, 9.1, 8.4], "spread": [2.7, 2.7, 2.4]}, "at_250_C": "By r²SCAN+rVV10, on Mo(110) the precursor binds by 6.8 eV and stays, and is assumed to be taken up at every collision, which is an upper limit, as any barrier on its way in is left out. On Mo(110) its bound state already has a bond far longer than in the gas, and so is partly reacted. On SiOCH the precursor is taken up by reacting (O–H* + Mo(MeCp)(CO)₂(NO) → O–Mo(CO)₂(NO)* + MeCpH), at about 10^-7 s⁻¹. Its calculated uptake is at least tenfold faster on Mo(110) by all 3 methods."}, "run_times": {"about": "Measured hours of all the calculations that this pair draws on, most of which other records share. A card is a GPU.", "programs": ["dft", "dft", "PET-MAD-S 1.6.0", "simple-dftd3 1.7"], "r²SCAN+rVV10": {"core_hours": 740.3}, "rev-vdW-DF2": {"core_hours": 34.9}, "optB88-vdW": {"core_hours": 60.44}, "HSE06-D3(BJ)": {"core_hours": 27.04, "card_hours": 0.01}, "ωB97M-V": {"core_hours": 173.23, "card_hours": 0.02}, "searches, and other runs": {"core_hours": 242.43, "card_hours": 0.11}}}